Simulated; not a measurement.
{"material": "Zn on InAlAs₂(001)", "family": "semiconductors under one contact", "design": {"semiconductor": "InAlAs2", "face": "(001)", "contact": "Zn"}, "name": "Zn on InAlAs₂(001)", "semiconductor": "InAlAs2", "semiconductor_face": "(001)", "contact": "Zn", "contact_structure": "hcp", "contact_space_group": "P6_3/mmc", "spin": "none, so any magnetic order is left out", "terminating_element": null, "segregated_element": null, "method": "Periodic cells of alternating semiconductor and contact, each with two interfaces and its own orientation of the contact, which takes the strain. The learned potential PET-MAD chose each cell's endings and arrangement. Our DFT code then relaxed all but the semiconductor's middle in r²SCAN (PAW, 480 eV). A barrier joins r²SCAN's Fermi level to the bulk's HSE06 band edges through the electrostatic potential in that middle, with spin–orbit coupling in the valence edge. It and the interface energy are means of the cell's two interfaces. The interface energy is against the bulk semiconductor and the strained contact, whose strain energy is the learned potential's, at the chemical potentials given, which are in the middle of any range that is left free, and against the pure element for any added atoms. That with no reservoir has each cell at the potentials that favour it least, of those that the two crystals allow with the difference between the two mixed elements held as given. A relaxation has settled once its forces are under 0.12 eV/Å and the next step promises under 0.03 eV, or once they are under 0.35 eV/Å and two steps have gained under 0.03 eV.", "check_against_measurements": {"summary": "The calculated electron barriers were compared with 84 published values, for cleanly laid metals and a few silicides on 16 semiconductors, and their difference between two semiconductors under one contact was 0.42 eV off (root mean square), or 0.38 eV without two partly finished cases. Diamond, SiC, GaN and ZnO were then set aside, as their barriers had been 0.6 to 1.2 eV off in separate checks of changing the contact, and on the other eleven it was 0.30 eV off, against 0.58 eV for predicting none, with barriers that were 0.16 eV too low on average, and nearly 0.4 eV on ZnS, ZnTe and CdTe. The difference between two contacts on one III–V crystal was worse than predicting none, and so was that between two nitrides or other such compounds on Si or Ge. On Ge, counting a later comparison, six of the seven contacts that were calculated under 0.35 eV measure 0.49 to 0.60. The ordered alloys, InAs, GaSb, AlSb, AlP, BP, BAs, BeTe, CdSe, the polar faces of CdS, compound contacts on any of these but Si and Ge, hole barriers, interface energies and the effect of changing the face are unchecked.", "properties": {"electron barrier": {"bar": "missed, with an error in a change of 0.42 eV, against a bar of 0.40 and 1.50 for predicting no change, once two partly finished cases are counted", "least_change_taken_as_resolved": "0.45 eV"}}, "failed": {"a barrier's change between two contacts on one III–V crystal": "an error in a change of 0.22 eV, against a bar of 0.40 and 0.17 for predicting no change", "a barrier's change between two nitrides or other such compounds on Si or Ge": "an error in a change of 0.36 eV, against a bar of 0.40 and 0.26 for predicting no change"}}, "notes": ["arsenic's chemical potential is against its layers as r²SCAN relaxed them, which lie much further apart than in grey arsenic", "every interface is clean and at 0 K; the search lets the outer 3 to 4 Å of each crystal mix, which for a reactive metal can take up most or all of the contact, as that may be only 11 Å thick", "the search is short and can miss the lowest arrangement, and the barriers have no image lowering or band bending", "the k-mesh is shifted to leave out the zone's centre, so states at a band's very edge aren't sampled; a negative barrier means that the Fermi level lies in the band, and its size is rough", "VASP supplied the band edges' small steps from the k-mesh to the true extrema, and the spin–orbit shift", "the two mixed elements' chemical potentials differ as the energies of formation of InAs and AlAs do, or as nearly as the contact allows", "InAlAs₂ is an ordered crystal, which stands for the alloy with equal parts"], "caution": "Some of these results are doubtful; see the notes after them.", "electron_barrier_eV": 0.55, "hole_barrier_eV": 0.81, "hse06_band_gap_eV": 1.36, "interface_energy_J_per_m2": 0.52, "interface_energy_with_no_reservoir_J_per_m2": 0.71, "values_are": "means over the cells", "cells_without_a_result": 0, "barrier_standard_error_eV": 0.1, "barrier_standard_error_is": "from the 0.14 eV by which such a contact's cells usually scatter", "chemical_potentials_against_the_elements_eV": {"In": -0.37, "Al": -0.85, "As": -0.37, "Zn": 0.0}, "cells": [{"contact_face": "(0001)", "contact_strains_percent": [4.1, -2.1], "area_angstrom2": 103.6, "formula": "Al24As54In24Zn83", "electron_barrier_eV": 0.51, "hole_barrier_eV": 0.85, "interface_energy_J_per_m2": 0.43, "rough_electron_barriers_at_the_semiconductors_upper_and_lower_faces_from_the_field_in_its_middle_eV": [0.61, 0.4], "k_mesh": [4, 2, 1], "largest_force_eV_per_angstrom": 0.064, "relaxation_settled": true, "thickest_mixed_layer_angstrom": 0.0, "contact_atoms": 83, "contact_atoms_over_3.6_angstrom_from_the_semiconductors": 64, "structure_from_the_learned_potential": {"lattice_angstrom": [[4.156, 8.311, 0.0], [-8.311, 8.311, 0.0], [-5.176, 1.457, 37.74]], "species": ["Zn", "Zn", "Zn", "Zn", "Zn", "Zn", "Zn", "Zn", "Zn", "Zn", "Zn", "Zn", "Zn", "Zn", "Zn", "Zn", "Zn", "Zn", "Zn", "Zn", "Zn", "Zn", "Zn", "Zn", "Zn", "As", "As", "As", "As", "As", "As", "In", "In", "In", "In", "In", "In", "As", "As", "As", "As", "As", "As", "Al", "Al", "Al", "Al", "Al", "Al", "As", "As", "As", "As", "As", "As", "In", "In", "In", "In", "In", "In", "As", "As", "As", "As", "As", "As", "Al", "Al", "Al", "Al", "Al", "Al", "As", "As", "As", "As", "As", "As", "In", "In", "In", "In", "In", "In", "As", "As", "As", "As", "As", "As", "Al", "Al", "Al", "Al", "Al", "Al", "As", "As", "As", "As", "As", "As", "In", "In", "In", "In", "In", "In", "As", "As", "As", "As", "As", "As", "Al", "Al", "Al", "Al", "Al", "Al", "As", "As", "As", "As", "As", "As", "Zn", "Zn", "Zn", "Zn", "Zn", "Zn", "Zn", "Zn", "Zn", "Zn", "Zn", "Zn", "Zn", "Zn", "Zn", "Zn", "Zn", "Zn", "Zn", "Zn", "Zn", "Zn", "Zn", "Zn", "Zn", "Zn", "Zn", "Zn", "Zn", "Zn", "Zn", "Zn", "Zn", "Zn", "Zn", "Zn", "Zn", "Zn", "Zn", "Zn", "Zn", "Zn", "Zn", "Zn", "Zn", "Zn", "Zn", "Zn", "Zn", "Zn", "Zn", "Zn", "Zn", "Zn", "Zn", "Zn", "Zn", "Zn"], "cartesian_positions_angstrom": [[-3.366, 3.917, -15.517], [0.076, 7.834, -15.581], [-5.538, 8.835, -15.43], [-4.765, 13.184, -15.439], [0.163, 1.003, -15.523], [-0.766, 3.411, -15.546], [-2.56, 8.302, -15.346], [-4.447, 6.389, -15.394], [-1.585, 5.866, -15.432], [0.981, 5.389, -15.435], [-3.055, 15.128, -15.286], [-2.11, 12.684, -15.118], [-6.45, 11.237, -15.336], [1.725, 9.78, -15.382], [2.65, 7.319, -15.272], [-3.73, 10.65, -15.073], [-0.916, 10.31, -15.026], [-2.996, 6.209, -13.291], [-5.613, 6.241, -13.181], [-4.155, 8.757, -13.177], [0.094, 4.094, -13.234], [-4.161, 16.53, -13.18], [0.017, 8.688, -13.127], [-0.074, 11.936, -13.085], [-4.09, 12.255, -13.067], [-2.034, 4.168, -11.982], [-2.074, 8.322, -11.886], [-6.251, 8.341, -11.872], [-6.201, 12.482, -11.908], [2.086, 8.337, -11.918], [-2.064, 12.448, -11.732], [2.068, 6.262, -10.292], [-2.059, 2.075, -10.266], [-6.249, 10.472, -10.217], [-2.055, 6.212, -10.211], [-6.224, 6.283, -10.11], [-2.095, 10.324, -10.12], [0.03, 6.237, -8.632], [0.042, 10.392, -8.62], [-4.204, 14.56, -8.619], [-0.011, 2.093, -8.622], [-4.115, 6.24, -8.59], [-4.196, 10.387, -8.585], [0.009, 12.464, -7.245], [-4.151, 8.314, -7.224], [-4.162, 12.485, -7.25], [-0.009, 0.012, -7.259], [0.005, 4.167, -7.261], [0.018, 8.311, -7.263], [-2.077, 12.468, -5.914], [-6.241, 8.309, -5.909], [-6.236, 12.468, -5.907], [2.081, 8.312, -5.906], [-2.068, 4.156, -5.908], [-2.06, 8.315, -5.91], [-2.078, 10.389, -4.298], [-6.233, 6.233, -4.298], [-6.233, 10.389, -4.298], [2.078, 6.233, -4.298], [2.078, 10.389, -4.298], [-2.078, 6.233, -4.298], [0.0, 10.389, -2.695], [-4.156, 6.233, -2.695], [-4.156, 10.389, -2.695], [-4.156, 14.545, -2.695], [0.0, 2.078, -2.695], [0.0, 6.233, -2.695], [0.0, 12.467, -1.348], [-4.156, 8.311, -1.348], [-4.156, 12.467, -1.348], [0.0, 0.0, -1.348], [0.0, 4.156, -1.348], [0.0, 8.311, -1.348], [-2.078, 12.467, 0.0], [-6.233, 8.311, 0.0], [-6.233, 12.467, 0.0], [2.078, 8.311, 0.0], [-2.078, 4.156, 0.0], [-2.078, 8.311, 0.0], [-2.078, 10.389, 1.603], [-6.233, 6.233, 1.603], [-6.233, 10.389, 1.603], [2.078, 6.233, 1.603], [2.078, 10.389, 1.603], [-2.078, 6.233, 1.603], [0.0, 10.389, 3.206], [-4.156, 6.233, 3.206], [-4.156, 10.389, 3.206], [-4.156, 14.545, 3.206], [0.0, 2.078, 3.206], [0.0, 6.233, 3.206], [0.0, 12.467, 4.554], [-4.156, 8.311, 4.554], [-4.156, 12.467, 4.554], [0.0, 0.0, 4.554], [0.0, 4.156, 4.554], [0.0, 8.311, 4.554], [-2.077, 12.464, 5.902], [-6.234, 8.311, 5.903], [-6.236, 12.461, 5.906], [2.076, 8.304, 5.906], [-2.076, 4.14, 5.906], [-2.076, 8.308, 5.905], [-2.075, 6.224, 7.496], [-2.074, 10.389, 7.503], [-6.237, 6.232, 7.5], [-6.249, 10.385, 7.51], [2.072, 10.376, 7.516], [2.07, 6.227, 7.508], [-4.157, 10.428, 9.101], [-4.154, 6.204, 9.101], [-4.156, 14.549, 9.117], [-0.008, 6.186, 9.123], [-0.007, 2.052, 9.14], [-0.006, 10.382, 9.134], [-4.155, 8.319, 10.361], [0.064, 8.275, 10.428], [-4.162, 12.494, 10.482], [4.104, 8.288, 10.485], [-0.015, 4.114, 10.504], [-4.15, 4.151, 10.497], [-6.196, 8.335, 11.828], [-6.238, 12.468, 11.852], [-2.076, 8.301, 11.8], [-2.086, 12.493, 11.845], [-2.083, 4.132, 11.894], [2.051, 8.26, 11.909], [1.83, 6.175, 13.167], [-6.053, 10.428, 13.128], [-2.114, 10.408, 13.075], [-6.128, 6.226, 13.154], [1.96, 10.359, 13.13], [-1.98, 6.194, 13.174], [-4.068, 7.99, 13.397], [-3.851, 9.867, 15.12], [-0.085, 6.892, 15.088], [-4.438, 5.432, 15.143], [0.831, 4.454, 15.279], [-4.832, 12.261, 15.264], [0.595, 11.322, 15.283], [1.602, 8.848, 15.276], [0.06, 0.044, 15.366], [-2.072, 11.81, 15.262], [-1.028, 9.342, 15.297], [-3.174, 14.202, 15.451], [-0.821, 2.47, 15.409], [-1.768, 4.878, 15.454], [-5.647, 7.841, 15.421], [-2.683, 7.356, 15.502], [-6.551, 10.331, 15.598], [2.552, 6.387, 15.623], [1.873, 10.265, 17.739], [-3.232, 4.405, 17.711], [-4.233, 6.827, 17.598], [-1.786, 13.194, 17.583], [-6.948, 7.337, 17.78], [0.371, 1.484, 17.795], [-0.559, 3.909, 17.788], [-1.487, 6.344, 17.748], [-2.514, 8.833, 17.624], [-5.204, 9.295, 17.639], [-6.218, 11.763, 17.819], [1.111, 5.863, 17.85], [0.177, 8.298, 17.637], [-0.774, 10.755, 17.62], [-3.521, 11.251, 17.611], [-4.503, 13.693, 17.796], [2.822, 7.834, 17.812], [1.569, 8.814, 20.068], [0.624, 11.259, 19.968], [-4.488, 5.4, 19.89], [-2.03, 11.746, 19.884], [-3.01, 14.195, 20.01], [0.124, 0.023, 20.052], [-0.843, 2.469, 20.096], [-1.797, 4.876, 20.074], [-2.774, 7.343, 19.952], [-5.433, 7.842, 19.944], [-6.453, 10.287, 20.053], [0.873, 4.392, 20.288], [-0.112, 6.848, 20.108], [-1.083, 9.291, 19.933], [-3.726, 9.801, 19.901], [-4.752, 12.218, 20.042], [2.542, 6.362, 20.148]]}, "structure_relaxed_in_r2scan": {"lattice_angstrom": [[4.156, 8.311, 0.0], [-8.311, 8.311, 0.0], [-5.253, 1.483, 37.645]], "species": ["Zn", "Zn", "Zn", "Zn", "Zn", "Zn", "Zn", "Zn", "Zn", "Zn", "Zn", "Zn", "Zn", "Zn", "Zn", "Zn", "Zn", "Zn", "Zn", "Zn", "Zn", "Zn", "Zn", "Zn", "Zn", "As", "As", "As", "As", "As", "As", "In", "In", "In", "In", "In", "In", "As", "As", "As", "As", "As", "As", "Al", "Al", "Al", "Al", "Al", "Al", "As", "As", "As", "As", "As", "As", "In", "In", "In", "In", "In", "In", "As", "As", "As", "As", "As", "As", "Al", "Al", "Al", "Al", "Al", "Al", "As", "As", "As", "As", "As", "As", "In", "In", "In", "In", "In", "In", "As", "As", "As", "As", "As", "As", "Al", "Al", "Al", "Al", "Al", "Al", "As", "As", "As", "As", "As", "As", "In", "In", "In", "In", "In", "In", "As", "As", "As", "As", "As", "As", "Al", "Al", "Al", "Al", "Al", "Al", "As", "As", "As", "As", "As", "As", "Zn", "Zn", "Zn", "Zn", "Zn", "Zn", "Zn", "Zn", "Zn", "Zn", "Zn", "Zn", "Zn", "Zn", "Zn", "Zn", "Zn", "Zn", "Zn", "Zn", "Zn", "Zn", "Zn", "Zn", "Zn", "Zn", "Zn", "Zn", "Zn", "Zn", "Zn", "Zn", "Zn", "Zn", "Zn", "Zn", "Zn", "Zn", "Zn", "Zn", "Zn", "Zn", "Zn", "Zn", "Zn", "Zn", "Zn", "Zn", "Zn", "Zn", "Zn", "Zn", "Zn", "Zn", "Zn", "Zn", "Zn", "Zn"], "cartesian_positions_angstrom": [[-3.334, 3.913, -15.479], [0.091, 7.805, -15.493], [-5.461, 8.83, -15.483], [-4.719, 13.176, -15.434], [0.219, 0.998, -15.458], [-0.732, 3.382, -15.507], [-2.581, 8.282, -15.399], [-4.421, 6.361, -15.433], [-1.563, 5.84, -15.421], [1.012, 5.369, -15.429], [-3.016, 15.126, -15.32], [-2.026, 12.677, -15.279], [-6.409, 11.222, -15.345], [1.735, 9.761, -15.398], [2.687, 7.315, -15.34], [-3.644, 10.651, -15.073], [-0.916, 10.276, -15.011], [-2.989, 6.222, -13.328], [-5.608, 6.194, -13.222], [-4.169, 8.736, -13.169], [0.058, 4.158, -13.222], [-4.192, 16.575, -13.164], [-0.038, 8.79, -13.077], [-0.091, 11.934, -13.081], [-4.119, 12.205, -13.079], [-2.057, 4.192, -11.954], [-2.103, 8.322, -11.853], [-6.274, 8.327, -11.88], [-6.22, 12.477, -11.909], [2.045, 8.341, -11.913], [-2.098, 12.451, -11.746], [2.054, 6.257, -10.294], [-2.064, 2.076, -10.261], [-6.262, 10.462, -10.227], [-2.07, 6.223, -10.195], [-6.242, 6.279, -10.132], [-2.108, 10.336, -10.119], [0.022, 6.236, -8.614], [0.031, 10.392, -8.609], [-4.212, 14.56, -8.612], [-0.016, 2.092, -8.61], [-4.141, 6.237, -8.575], [-4.21, 10.389, -8.576], [-0.004, 12.464, -7.245], [-4.162, 8.311, -7.229], [-4.17, 12.485, -7.252], [-0.015, 0.008, -7.26], [-0.002, 4.166, -7.258], [0.01, 8.311, -7.26], [-2.087, 12.467, -5.906], [-6.248, 8.31, -5.901], [-6.242, 12.469, -5.899], [2.076, 8.313, -5.898], [-2.078, 4.157, -5.902], [-2.07, 8.315, -5.904], [-2.078, 10.389, -4.298], [-6.233, 6.233, -4.298], [-6.233, 10.389, -4.298], [2.078, 6.233, -4.298], [2.078, 10.389, -4.298], [-2.078, 6.233, -4.298], [0.0, 10.389, -2.695], [-4.156, 6.233, -2.695], [-4.156, 10.389, -2.695], [-4.156, 14.545, -2.695], [0.0, 2.078, -2.695], [0.0, 6.233, -2.695], [0.0, 12.467, -1.348], [-4.156, 8.311, -1.348], [-4.156, 12.467, -1.348], [0.0, 0.0, -1.348], [0.0, 4.156, -1.348], [0.0, 8.311, -1.348], [-2.078, 12.467, 0.0], [-6.233, 8.311, 0.0], [-6.233, 12.467, 0.0], [2.078, 8.311, 0.0], [-2.078, 4.156, 0.0], [-2.078, 8.311, 0.0], [-2.078, 10.389, 1.603], [-6.233, 6.233, 1.603], [-6.233, 10.389, 1.603], [2.078, 6.233, 1.603], [2.078, 10.389, 1.603], [-2.078, 6.233, 1.603], [0.0, 10.389, 3.206], [-4.156, 6.233, 3.206], [-4.156, 10.389, 3.206], [-4.156, 14.545, 3.206], [0.0, 2.078, 3.206], [0.0, 6.233, 3.206], [0.0, 12.467, 4.554], [-4.156, 8.311, 4.554], [-4.156, 12.467, 4.554], [0.0, 0.0, 4.554], [0.0, 4.156, 4.554], [0.0, 8.311, 4.554], [-2.077, 12.468, 5.899], [-6.234, 8.312, 5.904], [-6.235, 12.462, 5.904], [2.078, 8.304, 5.906], [-2.074, 4.14, 5.904], [-2.076, 8.308, 5.906], [-2.063, 6.221, 7.508], [-2.064, 10.393, 7.511], [-6.23, 6.231, 7.511], [-6.242, 10.385, 7.518], [2.081, 10.375, 7.527], [2.076, 6.225, 7.52], [-4.151, 10.43, 9.093], [-4.143, 6.194, 9.095], [-4.15, 14.547, 9.119], [0.003, 6.191, 9.129], [0.002, 2.049, 9.143], [0.004, 10.385, 9.13], [-4.132, 8.313, 10.348], [0.08, 8.285, 10.438], [-4.156, 12.492, 10.497], [4.114, 8.283, 10.496], [-0.006, 4.113, 10.516], [-4.146, 4.146, 10.515], [-6.156, 8.301, 11.809], [-6.232, 12.458, 11.866], [-2.063, 8.312, 11.782], [-2.082, 12.461, 11.853], [-2.074, 4.156, 11.9], [2.064, 8.29, 11.913], [1.8, 6.19, 13.131], [-5.976, 10.389, 13.086], [-2.145, 10.378, 13.114], [-6.044, 6.199, 13.138], [1.975, 10.387, 13.155], [-2.015, 6.23, 13.181], [-4.057, 8.03, 13.437], [-3.885, 9.901, 15.114], [-0.083, 6.903, 15.08], [-4.461, 5.436, 15.177], [0.851, 4.468, 15.357], [-4.814, 12.285, 15.361], [0.599, 11.324, 15.3], [1.613, 8.843, 15.32], [0.094, 0.049, 15.401], [-2.09, 11.794, 15.325], [-1.023, 9.34, 15.35], [-3.129, 14.212, 15.412], [-0.8, 2.485, 15.418], [-1.773, 4.886, 15.447], [-5.614, 7.855, 15.512], [-2.712, 7.371, 15.526], [-6.542, 10.339, 15.563], [2.589, 6.405, 15.568], [1.85, 10.268, 17.7], [-3.256, 4.411, 17.693], [-4.249, 6.826, 17.628], [-1.804, 13.205, 17.626], [-6.974, 7.333, 17.751], [0.353, 1.483, 17.756], [-0.589, 3.913, 17.791], [-1.513, 6.345, 17.741], [-2.527, 8.838, 17.632], [-5.224, 9.3, 17.703], [-6.224, 11.764, 17.793], [1.085, 5.875, 17.755], [0.158, 8.312, 17.697], [-0.809, 10.764, 17.657], [-3.538, 11.246, 17.655], [-4.513, 13.681, 17.77], [2.806, 7.837, 17.785], [1.584, 8.819, 19.99], [0.623, 11.253, 19.886], [-4.482, 5.397, 19.876], [-2.025, 11.743, 19.886], [-3.02, 14.189, 19.936], [0.139, 0.021, 19.971], [-0.842, 2.47, 20.015], [-1.82, 4.872, 20.021], [-2.784, 7.35, 19.878], [-5.449, 7.831, 19.916], [-6.462, 10.291, 19.985], [0.871, 4.395, 20.111], [-0.121, 6.842, 20.007], [-1.091, 9.302, 19.923], [-3.739, 9.796, 19.89], [-4.762, 12.212, 20.015], [2.553, 6.363, 20.016]]}}, {"contact_face": "(0001)", "contact_strains_percent": [0.0, -3.8], "area_angstrom2": 86.3, "formula": "Al20As46In20Zn83", "electron_barrier_eV": 0.59, "hole_barrier_eV": 0.77, "interface_energy_J_per_m2": 0.61, "rough_electron_barriers_at_the_semiconductors_upper_and_lower_faces_from_the_field_in_its_middle_eV": [0.74, 0.44], "k_mesh": [4, 4, 1], "largest_force_eV_per_angstrom": 0.071, "relaxation_settled": true, "thickest_mixed_layer_angstrom": 1.5, "contact_atoms": 83, "contact_atoms_over_3.6_angstrom_from_the_semiconductors": 62, "structure_from_the_learned_potential": {"lattice_angstrom": [[4.156, 8.311, 0.0], [-8.311, 4.156, 0.0], [-4.072, -0.053, 40.618]], "species": ["Zn", "Zn", "Zn", "Zn", "Zn", "Zn", "Zn", "Zn", "Zn", "Zn", "Zn", "Zn", "Zn", "Zn", "Zn", "Zn", "Zn", "Zn", "Zn", "Zn", "Zn", "Zn", "Zn", "As", "As", "As", "As", "As", "In", "In", "In", "In", "In", "As", "As", "As", "As", "As", "Al", "Al", "Al", "Al", "Al", "As", "As", "As", "As", "As", "In", "In", "In", "In", "In", "As", "As", "As", "As", "As", "Al", "Al", "Al", "Al", "Al", "As", "As", "As", "As", "As", "In", "In", "In", "In", "In", "As", "As", "As", "As", "As", "Al", "Al", "Al", "Al", "Al", "As", "As", "As", "As", "As", "In", "In", "In", "In", "In", "As", "As", "As", "As", "As", "Al", "Al", "Al", "Al", "Al", "As", "As", "As", "As", "As", "Zn", "Zn", "Zn", "Zn", "Zn", "Zn", "Zn", "Zn", "Zn", "As", "Zn", "Zn", "Zn", "Zn", "Zn", "Zn", "Zn", "Zn", "Zn", "Zn", "Zn", "Zn", "Zn", "Zn", "Zn", "Zn", "Zn", "Zn", "Zn", "Zn", "Zn", "Zn", "Zn", "Zn", "Zn", "Zn", "Zn", "Zn", "Zn", "Zn", "Zn", "Zn", "Zn", "Zn", "Zn", "Zn", "Zn", "Zn", "Zn", "Zn", "Zn", "Zn", "Zn", "Zn", "Zn", "Zn", "Zn", "Zn", "Zn", "Zn", "Zn"], "cartesian_positions_angstrom": [[-5.504, 6.677, -15.974], [-3.541, 4.828, -16.033], [0.878, 4.202, -15.81], [-0.506, 8.354, -15.821], [-2.375, 10.034, -15.84], [2.01, 9.197, -15.817], [1.417, 6.696, -15.66], [-6.0, 4.16, -15.606], [-1.575, 3.307, -15.54], [-2.966, 7.53, -15.581], [-4.904, 9.163, -15.606], [-1.064, 5.857, -15.531], [-4.344, 11.717, -15.492], [-4.077, 2.453, -15.085], [0.424, 1.762, -15.026], [-2.941, 5.794, -13.614], [-5.584, 5.871, -13.466], [2.832, 6.264, -13.424], [-0.035, 3.644, -13.279], [-4.146, 8.095, -13.215], [-0.003, 9.138, -13.125], [0.048, 0.341, -13.01], [-4.196, 3.428, -12.817], [-2.034, 8.299, -11.992], [2.021, 8.289, -11.96], [2.01, 4.15, -11.956], [-1.997, 4.154, -11.888], [-6.26, 4.146, -11.686], [-2.004, 6.282, -10.266], [-2.126, 10.24, -10.201], [2.043, 6.251, -10.212], [-2.074, 2.037, -10.22], [-6.196, 6.287, -10.131], [-0.012, 10.377, -8.634], [-4.187, 10.385, -8.61], [-4.076, 6.261, -8.626], [-0.006, 2.102, -8.604], [-0.0, 6.242, -8.592], [-4.148, 4.164, -7.283], [-4.151, 8.316, -7.239], [0.006, 0.007, -7.259], [-0.008, 4.169, -7.236], [0.013, 8.323, -7.243], [-6.222, 4.157, -5.927], [-6.235, 8.308, -5.907], [2.092, 8.312, -5.91], [-2.089, 4.156, -5.91], [-2.069, 8.316, -5.907], [-2.078, 10.389, -4.298], [-6.233, 6.233, -4.298], [2.078, 6.233, -4.298], [-2.078, 2.078, -4.298], [-2.078, 6.233, -4.298], [-4.156, 2.078, -2.695], [-4.156, 6.233, -2.695], [-4.156, 10.389, -2.695], [0.0, 2.078, -2.695], [0.0, 6.233, -2.695], [-4.156, 4.156, -1.348], [-4.156, 8.311, -1.348], [0.0, 0.0, -1.348], [0.0, 4.156, -1.348], [0.0, 8.311, -1.348], [-6.233, 4.156, 0.0], [-6.233, 8.311, 0.0], [2.078, 8.311, 0.0], [-2.078, 4.156, 0.0], [-2.078, 8.311, 0.0], [-2.078, 10.389, 1.603], [-6.233, 6.233, 1.603], [2.078, 6.233, 1.603], [-2.078, 2.078, 1.603], [-2.078, 6.233, 1.603], [-4.156, 2.078, 3.206], [-4.156, 6.233, 3.206], [-4.156, 10.389, 3.206], [0.0, 2.078, 3.206], [0.0, 6.233, 3.206], [-4.156, 4.156, 4.554], [-4.156, 8.311, 4.554], [0.0, 0.0, 4.554], [0.0, 4.156, 4.554], [0.0, 8.311, 4.554], [-6.231, 4.144, 5.906], [-6.235, 8.292, 5.903], [2.078, 8.306, 5.901], [-2.079, 4.152, 5.907], [-2.079, 8.316, 5.898], [2.073, 6.221, 7.493], [-6.232, 6.218, 7.513], [-2.084, 6.24, 7.497], [-2.086, 2.07, 7.508], [-2.078, 10.383, 7.519], [-4.174, 10.374, 9.12], [-4.147, 6.241, 9.128], [-0.002, 2.053, 9.12], [-0.002, 6.228, 9.104], [0.002, 10.361, 9.135], [-4.138, 4.149, 10.452], [4.133, 8.285, 10.472], [-0.012, 4.148, 10.434], [-4.136, 8.315, 10.484], [-0.01, 8.276, 10.488], [-6.233, 4.17, 11.784], [-2.059, 4.117, 11.822], [-2.07, 8.291, 11.872], [2.052, 4.192, 11.824], [2.066, 8.292, 11.886], [-1.816, 10.434, 13.088], [-2.172, 2.067, 13.181], [-6.24, 6.284, 13.096], [-2.221, 6.175, 13.14], [2.18, 6.227, 13.198], [2.662, 8.39, 14.719], [-6.276, 4.22, 14.622], [-1.933, 8.542, 14.733], [0.814, 4.268, 14.414], [-4.242, 5.948, 14.649], [0.136, 1.913, 14.92], [0.057, 10.462, 14.955], [-3.739, 10.653, 15.003], [-0.554, 6.37, 15.163], [-1.961, 3.992, 14.856], [-4.645, 8.337, 15.164], [2.029, 6.19, 15.753], [-4.61, 4.368, 16.772], [-0.81, 0.967, 17.26], [-1.658, 7.695, 17.191], [-0.195, 3.567, 16.892], [0.874, 8.415, 16.732], [2.253, 4.341, 17.481], [-4.089, 6.809, 17.357], [-2.945, 11.887, 17.133], [-1.017, 10.162, 17.484], [-2.699, 2.659, 17.19], [-3.608, 9.434, 17.376], [-2.122, 5.198, 17.427], [-6.577, 6.013, 17.5], [0.346, 6.016, 17.687], [-2.18, 9.174, 19.784], [-2.751, 6.693, 20.138], [-3.354, 4.234, 19.494], [0.306, 10.079, 20.02], [-4.158, 10.823, 19.688], [-4.668, 8.314, 19.752], [-5.238, 5.809, 20.283], [-5.769, 3.401, 19.608], [2.192, 8.339, 19.469], [1.691, 5.855, 19.929], [1.122, 3.334, 19.779], [-7.771, 4.994, 19.639], [-0.253, 7.568, 19.625], [-0.853, 5.044, 19.97], [-1.382, 2.543, 19.685], [-1.123, 10.26, 22.439], [-1.627, 7.765, 22.487], [-2.218, 5.252, 22.466], [-2.825, 2.754, 22.372], [-3.049, 11.932, 21.93], [-3.6, 9.463, 22.449], [-4.16, 6.926, 22.503], [-4.791, 4.415, 22.645], [-0.874, 1.066, 22.442], [2.782, 6.931, 22.156], [2.204, 4.441, 22.284], [-6.709, 6.123, 22.512], [0.828, 8.547, 22.067], [0.288, 6.119, 22.697], [-0.309, 3.602, 22.118]]}, "structure_relaxed_in_r2scan": {"lattice_angstrom": [[4.156, 8.311, 0.0], [-8.311, 4.156, 0.0], [-4.175, 0.016, 40.554]], "species": ["Zn", "Zn", "Zn", "Zn", "Zn", "Zn", "Zn", "Zn", "Zn", "Zn", "Zn", "Zn", "Zn", "Zn", "Zn", "Zn", "Zn", "Zn", "Zn", "Zn", "Zn", "Zn", "Zn", "As", "As", "As", "As", "As", "In", "In", "In", "In", "In", "As", "As", "As", "As", "As", "Al", "Al", "Al", "Al", "Al", "As", "As", "As", "As", "As", "In", "In", "In", "In", "In", "As", "As", "As", "As", "As", "Al", "Al", "Al", "Al", "Al", "As", "As", "As", "As", "As", "In", "In", "In", "In", "In", "As", "As", "As", "As", "As", "Al", "Al", "Al", "Al", "Al", "As", "As", "As", "As", "As", "In", "In", "In", "In", "In", "As", "As", "As", "As", "As", "Al", "Al", "Al", "Al", "Al", "As", "As", "As", "As", "As", "Zn", "Zn", "Zn", "Zn", "Zn", "Zn", "Zn", "Zn", "Zn", "As", "Zn", "Zn", "Zn", "Zn", "Zn", "Zn", "Zn", "Zn", "Zn", "Zn", "Zn", "Zn", "Zn", "Zn", "Zn", "Zn", "Zn", "Zn", "Zn", "Zn", "Zn", "Zn", "Zn", "Zn", "Zn", "Zn", "Zn", "Zn", "Zn", "Zn", "Zn", "Zn", "Zn", "Zn", "Zn", "Zn", "Zn", "Zn", "Zn", "Zn", "Zn", "Zn", "Zn", "Zn", "Zn", "Zn", "Zn", "Zn", "Zn", "Zn", "Zn"], "cartesian_positions_angstrom": [[-5.517, 6.663, -15.967], [-3.52, 4.858, -16.036], [0.879, 4.193, -15.788], [-0.495, 8.342, -15.768], [-2.375, 10.022, -15.838], [2.022, 9.194, -15.794], [1.412, 6.679, -15.696], [-5.981, 4.16, -15.692], [-1.56, 3.299, -15.596], [-2.982, 7.508, -15.668], [-4.907, 9.177, -15.593], [-1.064, 5.847, -15.513], [-4.324, 11.716, -15.538], [-4.084, 2.456, -15.109], [0.408, 1.735, -15.028], [-2.955, 5.819, -13.637], [-5.613, 5.874, -13.477], [2.842, 6.313, -13.45], [-0.016, 3.401, -13.166], [-4.171, 8.097, -13.148], [-0.003, 9.147, -13.149], [0.018, 0.496, -12.928], [-4.194, 3.433, -12.824], [-2.031, 8.315, -11.983], [1.992, 8.281, -11.942], [1.994, 4.176, -11.914], [-1.995, 4.164, -11.902], [-6.267, 4.137, -11.682], [-2.0, 6.274, -10.285], [-2.14, 10.247, -10.191], [2.032, 6.254, -10.203], [-2.082, 2.056, -10.227], [-6.184, 6.278, -10.146], [-0.016, 10.377, -8.622], [-4.198, 10.385, -8.59], [-4.073, 6.258, -8.621], [-0.006, 2.1, -8.606], [-0.011, 6.245, -8.575], [-4.15, 4.164, -7.282], [-4.154, 8.309, -7.242], [0.005, 0.011, -7.258], [-0.015, 4.163, -7.24], [0.01, 8.325, -7.24], [-6.224, 4.158, -5.918], [-6.239, 8.306, -5.903], [2.088, 8.313, -5.9], [-2.091, 4.156, -5.901], [-2.073, 8.318, -5.898], [-2.078, 10.389, -4.298], [-6.233, 6.233, -4.298], [2.078, 6.233, -4.298], [-2.078, 2.078, -4.298], [-2.078, 6.233, -4.298], [-4.156, 2.078, -2.695], [-4.156, 6.233, -2.695], [-4.156, 10.389, -2.695], [0.0, 2.078, -2.695], [0.0, 6.233, -2.695], [-4.156, 4.156, -1.348], [-4.156, 8.311, -1.348], [0.0, 0.0, -1.348], [0.0, 4.156, -1.348], [0.0, 8.311, -1.348], [-6.233, 4.156, 0.0], [-6.233, 8.311, 0.0], [2.078, 8.311, 0.0], [-2.078, 4.156, 0.0], [-2.078, 8.311, 0.0], [-2.078, 10.389, 1.603], [-6.233, 6.233, 1.603], [2.078, 6.233, 1.603], [-2.078, 2.078, 1.603], [-2.078, 6.233, 1.603], [-4.156, 2.078, 3.206], [-4.156, 6.233, 3.206], [-4.156, 10.389, 3.206], [0.0, 2.078, 3.206], [0.0, 6.233, 3.206], [-4.156, 4.156, 4.554], [-4.156, 8.311, 4.554], [0.0, 0.0, 4.554], [0.0, 4.156, 4.554], [0.0, 8.311, 4.554], [-6.23, 4.15, 5.904], [-6.234, 8.297, 5.899], [2.079, 8.308, 5.899], [-2.079, 4.149, 5.904], [-2.079, 8.314, 5.898], [2.077, 6.222, 7.499], [-6.227, 6.222, 7.522], [-2.085, 6.236, 7.504], [-2.078, 2.069, 7.52], [-2.07, 10.384, 7.521], [-4.163, 10.372, 9.105], [-4.146, 6.239, 9.129], [0.005, 2.052, 9.118], [-0.003, 6.224, 9.092], [0.004, 10.365, 9.129], [-4.131, 4.148, 10.468], [4.137, 8.278, 10.473], [-0.006, 4.148, 10.44], [-4.127, 8.319, 10.489], [-0.011, 8.273, 10.48], [-6.238, 4.168, 11.785], [-2.047, 4.127, 11.823], [-2.059, 8.293, 11.864], [2.062, 4.2, 11.815], [2.065, 8.289, 11.855], [-1.802, 10.427, 13.102], [-2.159, 2.059, 13.156], [-6.262, 6.303, 13.088], [-2.214, 6.183, 13.153], [2.176, 6.236, 13.184], [2.653, 8.403, 14.731], [-6.3, 4.247, 14.609], [-1.986, 8.544, 14.758], [0.913, 4.272, 14.514], [-4.254, 5.935, 14.611], [0.089, 1.96, 14.938], [0.11, 10.364, 14.931], [-3.734, 10.623, 14.976], [-0.57, 6.376, 15.174], [-1.909, 4.001, 14.838], [-4.659, 8.291, 15.206], [2.056, 6.204, 15.737], [-4.616, 4.42, 16.777], [-0.808, 0.986, 17.317], [-1.672, 7.726, 17.237], [-0.225, 3.544, 17.052], [0.892, 8.397, 16.82], [2.221, 4.326, 17.452], [-4.101, 6.817, 17.424], [-2.95, 11.897, 17.113], [-1.023, 10.19, 17.441], [-2.711, 2.704, 17.18], [-3.631, 9.459, 17.376], [-2.145, 5.207, 17.465], [-6.575, 6.007, 17.58], [0.318, 6.008, 17.649], [-2.142, 9.182, 19.724], [-2.722, 6.702, 20.059], [-3.324, 4.23, 19.598], [0.332, 10.059, 19.964], [-4.121, 10.823, 19.769], [-4.64, 8.314, 19.758], [-5.196, 5.828, 20.188], [-5.759, 3.398, 19.688], [2.217, 8.33, 19.506], [1.736, 5.839, 19.824], [1.131, 3.329, 19.79], [-7.759, 4.994, 19.692], [-0.212, 7.571, 19.618], [-0.813, 5.046, 19.943], [-1.38, 2.542, 19.687], [-1.142, 10.267, 22.352], [-1.652, 7.776, 22.457], [-2.237, 5.258, 22.462], [-2.826, 2.775, 22.257], [-3.083, 11.923, 22.032], [-3.624, 9.443, 22.328], [-4.182, 6.921, 22.471], [-4.794, 4.427, 22.507], [-0.897, 1.092, 22.349], [2.743, 6.926, 22.159], [2.188, 4.429, 22.334], [-6.707, 6.117, 22.382], [0.788, 8.559, 22.101], [0.24, 6.102, 22.561], [-0.32, 3.6, 22.09]]}}], "notes_on_the_results": {"notes": ["in cells 1 and 2 the two interfaces together are rich in the semiconductor's anions, as the search could choose among a face's endings and add atoms; a real contact with fewer to draw on could have another barrier", "in 1 of its 2 cells the two crystals have mixed, so the interface isn't abrupt: the barrier there is that of the mixed layer found, and not of the contact's own crystal and face, and the interface energy includes the heat of that reaction, as far as this thin cell and short search let it go", "the search could add or remove atoms at the chemical potentials given, as if from a reservoir, and the interface energy includes what that gained; had the two crystals been their only source, with pure elements left over or the alloy's proportions shifted, the same cells would give 0.71 J/m², or less if those elements reacted in turn", "the learned potential has this contact's own cell up to 12% from r²SCAN's, so its choice of cells, and the strain energy that the interface energy rests on, are less sure", "along (001) this ordered alloy is a stack of pure planes, and the search tried only three of each face's four endings, so which parent compound's layer meets the contact, and a surplus of up to a plane, may come from that limit or from only a slight preference"]}, "run_times": ["structure search with the learned potential PET-MAD, 4 runs (169 to 188 atoms): 677 to 1,292 s each on 16 vCPUs (AMD EPYC, Intel Xeon).", "r²SCAN relaxation in our DFT code (185 atoms): 223 s on 60 vCPUs (AMD EPYC).", "r²SCAN single point in our DFT code (185 atoms): 305 s on 60 vCPUs (AMD EPYC).", "r²SCAN relaxation in our DFT code (169 atoms): 292 s on 16 vCPUs (AMD EPYC).", "r²SCAN single point in our DFT code (169 atoms): 278 s on 60 vCPUs (AMD EPYC)."]}